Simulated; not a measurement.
{"material": "TaN", "space_group": "P-6m2 (187)", "method": "Plane-wave PAW DFT in our DFT code, on a perfect, fully ordered crystal, which may really be disordered, or stable only at another pressure or temperature. The main method, r²SCAN, relaxed it at 0 K within its space group, and searched its primitive cell for a lower electronic or magnetic state. Its Fermi surface is in r²SCAN, PBEsol, LAK (the meta-GGA of Lebeda, Aschebrock and Kümmel), HSE06 and r²SCAN with spin–orbit coupling, all from that structure and any moments, with no further search. Spin–orbit coupling is left out unless it's named. The interpolated bands were cut into sheets at a row of energies, for a thermal mean at 295 K, and Chambers's formula was summed over the electrons' semiclassical orbits on them, without magnetic breakdown. Except in any section on phonons, the scattering isn't calculated. Every state is assumed to have either the same mean free path λ or the same relaxation time, whose size then cancels from the weak-field Hall coefficient.", "definitions": "The Hall tensor R is that of E = (R B) × J, and is negative for electrons. Its mean is a third of its trace. The Hall density is 1/|eR|, from that mean, and counts the carriers only for a single round pocket. ρλ is the resistivity times an equal path, and its mean is that of the mean conductivity. The Hall mobility is the size of the mean R over the mean resistivity, so in an anisotropic metal it mixes directions. It's left out where the anisotropy is extreme, or puts it above the mobility for every choice of axes. The ballistic conductance is per area of the named plane. x lies along a, y in the plane of a and b, and z at right angles to both.", "tests": "Our tests, as shares of a Hall tensor's largest component (or of 0.5e-10 m³/C, if that is more), for assumed scattering: in the main method, finer meshes and sheets moved about 4,000 metals' tensors at 0 K by a median 0.3%, about one in 100 by over 10%, and the worst by 56%. Our own sum over the triangles stands in for the orbits where the usual sheets failed, where ρλ differs over tenfold between directions, or where the tensors at 0 and 295 K lie very far apart. In PBEsol, VASP with BoltzTraP2 repeated 131 cells of up to 8 atoms within a median 2.5% for equal paths and 5% for equal times, though a tenth were over about 20% off, and the worst 73%. The finer settings moved the mean transverse magnetoresistance at 100 T nm by a median 0.3% of itself and up to 20%, where it's over 0.001%. HSE06's k-mesh is twice as coarse as the others', and neither it nor the phonons' meshes were tested.", "lab_check": "Our Hall coefficients missed their lab check, which was fixed beforehand for equal paths. In 15 nonmagnetic compounds at room temperature, two of them silicides and none an aluminide, the main method's differed from the measured ones by a median 59%, with one sign wrong, and 5 of 14 elements' signs were wrong too. For equal times the compounds' differed by 57%, with no sign wrong. With the phonons' own scattering they differed by 39%, with no sign wrong, in the 14 that gave a value. Most of the measurements are of films or were read off figures, and three doubtful ones were left out. Other studies of three of our worst misses, which we looked for only afterwards, differ from those used by up to tenfold and lie nearer to ours, so these figures may overstate our errors up to twofold.", "series": ["Wiring metals, liners' compounds and the leading candidates: Hall coefficients", "The N–Ta system: Hall coefficients"], "doubts": ["Some of these results are doubtful; see the notes after them."], "with_the_phonons'_scattering": {"method": "The linearised Boltzmann equation was solved at 295 K, at each functional's own 0 K lattice and without spin–orbit coupling, with harmonic phonons and their couplings from density-functional perturbation theory. It leaves out thermal expansion, anharmonicity, defects and all other scattering. The mean free path is ρλ over the resistivity, averaged over three axes.", "by_method": {"r²SCAN": {"Hall_coefficient_1e-10_m3_C": {"field along a": 488.0, "field along c": 436.0, "mean": 471.0}, "resistivity_uohm_cm": {"along a": 27.5, "along c": 44.8, "mean": 31.6}, "mean_free_path_nm": 77.5, "Hall_mobility_cm2_V_s": 1500.0, "cell_lengths_A": [2.937, 2.937, 2.885]}, "PBEsol": {"Hall_coefficient_1e-10_m3_C": {"field along a": 345.0, "field along c": 301.0, "mean": 330.0}, "resistivity_uohm_cm": {"along a": 23.3, "along c": 33.3, "mean": 25.9}, "mean_free_path_nm": 71.1, "Hall_mobility_cm2_V_s": 1300.0, "cell_lengths_A": [2.924, 2.924, 2.871]}, "RPBE": {"Hall_coefficient_1e-10_m3_C": {"field along a": 401.0, "field along c": 355.0, "mean": 386.0}, "resistivity_uohm_cm": {"along a": 28.6, "along c": 43.3, "mean": 32.2}, "mean_free_path_nm": 64.5, "Hall_mobility_cm2_V_s": 1200.0, "cell_lengths_A": [2.964, 2.964, 2.913]}}, "the_resistivity's_lab_check": "This method missed its lab check. At room temperature the main method differed from the measured phonon-limited resistivities of 10 compounds by a factor of 1.6 on average (7 too low). Studies of one compound can differ by 70%. It differed from 16 less certain values, most of which include defects' resistance, by a factor of 1.9 on average (15 too low)."}, "Hall_coefficient_at_295_K_for_assumed_scattering_1e-10_m3_C": {"r²SCAN": {"equal_mean_free_paths": {"field along a": 130.0, "field along c": 110.0, "mean": 123.0}, "equal_relaxation_times": {"field along a": 446.0, "field along c": 354.0, "mean": 415.0}}, "PBEsol": {"equal_mean_free_paths": {"field along a": 125.0, "field along c": 77.4, "mean": 109.0}, "equal_relaxation_times": {"field along a": 328.0, "field along c": 248.0, "mean": 302.0}}, "LAK": {"equal_mean_free_paths": {"field along a": 99.7, "field along c": 129.0, "mean": 110.0}, "equal_relaxation_times": {"field along a": 585.0, "field along c": 479.0, "mean": 550.0}}, "HSE06": {"equal_mean_free_paths": {"field along a": 102.0, "field along c": 128.0, "mean": 111.0}, "equal_relaxation_times": {"field along a": 614.0, "field along c": 497.0, "mean": 575.0}}, "r²SCAN with spin–orbit coupling": {"equal_mean_free_paths": {"field along a": 748.0, "field along c": 487.0, "mean": 661.0}, "equal_relaxation_times": {"field along a": 1840.0, "field along c": 1490.0, "mean": 1730.0}}}, "its_mean_for_equal_paths": {"sign": "All 5 methods with a value have it positive, though they share that assumption.", "range_across_methods_1e-10_m3_C": 552.0, "as_percent_of_their_mean_size": 250.0}, "from_that_mean": {"r²SCAN": {"sign": "as of holes", "Hall_density_1e22_per_cm3": 0.0505, "Hall_density_per_atom": 0.00544, "Hall_mobility_for_each_nm_of_path_cm2_V_s": 5.15}, "PBEsol": {"sign": "as of holes", "Hall_density_1e22_per_cm3": 0.0573, "Hall_density_per_atom": 0.00617, "Hall_mobility_for_each_nm_of_path_cm2_V_s": 6.0}, "LAK": {"sign": "as of holes", "Hall_density_1e22_per_cm3": 0.0569, "Hall_density_per_atom": 0.00613, "Hall_mobility_for_each_nm_of_path_cm2_V_s": 3.74}, "HSE06": {"sign": "as of holes", "Hall_density_1e22_per_cm3": 0.0564, "Hall_density_per_atom": 0.00608, "Hall_mobility_for_each_nm_of_path_cm2_V_s": 3.71}, "r²SCAN with spin–orbit coupling": {"sign": "as of holes", "Hall_density_1e22_per_cm3": 0.00944, "Hall_density_per_atom": 0.00102, "Hall_mobility_for_each_nm_of_path_cm2_V_s": 9.79}}, "by_band_in_r²SCAN_for_equal_paths": {"about": "The bands near the Fermi level, upwards in energy, but for those with next to no part. Two that a screw axis sticks together on a face of the zone count as one.", "bands": [{"percent_of_the_conductivity": 59.0, "part_of_the_mean_Hall_coefficient_1e-10_m3_C": 227.0}, {"percent_of_the_conductivity": 41.0, "part_of_the_mean_Hall_coefficient_1e-10_m3_C": -103.0}]}, "magnetoresistance": {"about": "The rise of the resistivity in a field, in % and to no finer than 0.001, for equal paths. It depends only on the field times the path. A mean is over fields and currents along x, y and z. These values have no lab check.", "transverse_mean": {"r²SCAN": {"100 T nm": 2.1, "1000 T nm": 140.0}, "PBEsol": {"100 T nm": 1.7, "1000 T nm": 140.0}, "LAK": {"100 T nm": 1.9, "1000 T nm": 150.0}, "HSE06": {"100 T nm": 2.0, "1000 T nm": 160.0}, "r²SCAN with spin–orbit coupling": {"100 T nm": 3.7, "1000 T nm": 160.0}}, "longitudinal_mean": {"r²SCAN": {"100 T nm": 0.03, "1000 T nm": 0.6}, "PBEsol": {"100 T nm": 0.032, "1000 T nm": 0.58}, "LAK": {"100 T nm": 0.035, "1000 T nm": 0.7}, "HSE06": {"100 T nm": 0.036, "1000 T nm": 0.7}, "r²SCAN with spin–orbit coupling": {"100 T nm": 0.39, "1000 T nm": 5.8}}, "in_r²SCAN_at_100_T_nm": {"field along x": {"current along x": 0.044, "current along y": 1.5, "current along z": 1.9}, "field along y": {"current along x": 1.5, "current along y": 0.044, "current along z": 1.9}, "field along z": {"current along x": 2.8, "current along y": 2.8, "current along z": 0.002}}}, "Fermi_surface": {"r²SCAN": {"rho_lambda_1e-16_ohm_m2": {"along a": 202.0, "along c": 385.0, "mean": 240.0}, "mean_speed_1e5_m_s": 4.46, "ballistic_conductance_1e15_S_m2": {"(0001)": 0.0231, "(10-10)": 0.0347, "(11-20)": 0.0347, "(10-11)": 0.0304}}, "PBEsol": {"rho_lambda_1e-16_ohm_m2": {"along a": 156.0, "along c": 272.0, "mean": 182.0}, "mean_speed_1e5_m_s": 4.3, "ballistic_conductance_1e15_S_m2": {"(0001)": 0.0314, "(10-10)": 0.0452, "(11-20)": 0.0453, "(10-11)": 0.0403}}, "LAK": {"rho_lambda_1e-16_ohm_m2": {"along a": 241.0, "along c": 515.0, "mean": 293.0}, "mean_speed_1e5_m_s": 4.66, "ballistic_conductance_1e15_S_m2": {"(0001)": 0.018, "(10-10)": 0.0288, "(11-20)": 0.0287, "(10-11)": 0.0248}}, "HSE06": {"rho_lambda_1e-16_ohm_m2": {"along a": 245.0, "along c": 522.0, "mean": 298.0}, "mean_speed_1e5_m_s": 5.1, "ballistic_conductance_1e15_S_m2": {"(0001)": 0.0177, "(10-10)": 0.0283, "(11-20)": 0.0283, "(10-11)": 0.0244}}, "r²SCAN with spin–orbit coupling": {"rho_lambda_1e-16_ohm_m2": {"along a": 620.0, "along c": 820.0, "mean": 675.0}, "mean_speed_1e5_m_s": 4.28, "ballistic_conductance_1e15_S_m2": {"(0001)": 0.00937, "(10-10)": 0.0116, "(11-20)": 0.0116, "(10-11)": 0.011}}}, "at_0_K": {"Hall_coefficient_1e-10_m3_C": {"r²SCAN": {"equal_mean_free_paths": {"field along a": 140.0, "field along c": 103.0, "mean": 128.0}, "equal_relaxation_times": {"field along a": 492.0, "field along c": 390.0, "mean": 458.0}}, "PBEsol": {"equal_mean_free_paths": {"field along a": 128.0, "field along c": 70.2, "mean": 109.0}, "equal_relaxation_times": {"field along a": 353.0, "field along c": 268.0, "mean": 324.0}}, "LAK": {"equal_mean_free_paths": {"field along a": 94.4, "field along c": 102.0, "mean": 96.8}, "equal_relaxation_times": {"field along a": 638.0, "field along c": 524.0, "mean": 600.0}}, "HSE06": {"equal_mean_free_paths": {"field along a": 97.2, "field along c": 102.0, "mean": 98.8}, "equal_relaxation_times": {"field along a": 662.0, "field along c": 536.0, "mean": 620.0}}, "r²SCAN with spin–orbit coupling": {"equal_mean_free_paths": {"field along a": 130.0, "field along c": -1090.0, "mean": -276.0}, "equal_relaxation_times": {"field along a": 3110.0, "field along c": 2420.0, "mean": 2880.0}}}, "largest_change_of_a_component_with_finer_meshes_and_sheets_in_r²SCAN": {"equal_mean_free_paths": {"1e-10_m3_C": 0.26, "percent_of_the_largest_component": 0.2}, "equal_relaxation_times": {"1e-10_m3_C": 0.5, "percent_of_the_largest_component": 0.1}}}, "second_code": {"method": "VASP 6.6.1's PBEsol bands on the same structure, interpolated by BoltzTraP2 and summed at 295 K by our own code. That interpolation converges slowly where bands cross, so its values on a coarser mesh are given too.", "no_result": "It ran out of memory."}, "copper_calculated_likewise": {"Hall_coefficient_at_295_K_1e-10_m3_C": {"with_the_phonons'_scattering": {"r²SCAN": -0.399, "PBEsol": -0.389, "RPBE": -0.477}, "equal_mean_free_paths": {"r²SCAN": -0.357, "PBEsol": -0.358, "LAK": -0.35, "HSE06": -0.375}, "equal_relaxation_times": {"r²SCAN": -0.452, "PBEsol": -0.453, "LAK": -0.444, "HSE06": -0.472}}, "transverse_magnetoresistance_at_100_T_nm_percent": {"r²SCAN": 0.027, "PBEsol": 0.027, "LAK": 0.027, "HSE06": 0.028}}, "structure_in_r²SCAN": {"conventional_cell": {"lengths_A": [2.9365, 2.9365, 2.8847], "angles_deg": [90.0, 90.0, 120.0]}, "primitive_vectors_A": [[2.9365, 0.0, 0.0], [-1.4683, 2.5431, 0.0], [0.0, 0.0, 2.8847]], "fractional_sites": [["Ta", 0.0, 0.0, 0.0], ["N", 0.6667, 0.3333, 0.5]]}, "notes_on_the_results": {"doubts": ["In r²SCAN, PBEsol, LAK, HSE06 and r²SCAN with spin–orbit coupling its Fermi surface is small, so a slight shift of its bands or slight doping could change these values greatly."]}, "run_times": ["r²SCAN relaxation of the crystal, with a search for lower electronic states, in our DFT code (2 atoms): 39 s on 16 vCPUs (AMD EPYC).", "r²SCAN Fermi sheets at 295 K, with their orbits in a magnetic field, in our DFT code (2 atoms): 47 s on 16 vCPUs (Intel Xeon).", "r²SCAN Fermi sheets at 0 K, with their orbits in a magnetic field, in our DFT code, 2 runs (2 atoms): 6 to 38 s each on 16 vCPUs (AMD EPYC, Intel Xeon).", "PBEsol Fermi sheets at 295 K, with their orbits in a magnetic field, in our DFT code (2 atoms): 47 s on 16 vCPUs (Intel Xeon).", "PBEsol Fermi sheets at 0 K, with their orbits in a magnetic field, in our DFT code (2 atoms): 5 s on 16 vCPUs (AMD EPYC).", "LAK Fermi sheets at 295 K, with their orbits in a magnetic field, in our DFT code (2 atoms): 22 s on 16 vCPUs (Intel Xeon).", "LAK Fermi sheets at 0 K, with their orbits in a magnetic field, in our DFT code (2 atoms): 11 s on 16 vCPUs (AMD EPYC).", "HSE06 Fermi sheets at 295 K, with their orbits in a magnetic field, in our DFT code (2 atoms): 72 s on 16 vCPUs (Intel Xeon).", "HSE06 Fermi sheets at 0 K, with their orbits in a magnetic field, in our DFT code (2 atoms): 47 s on 16 vCPUs (Intel Xeon).", "r²SCAN with spin–orbit coupling Fermi sheets at 295 K, with their orbits in a magnetic field, in our DFT code (2 atoms): 101 s on 16 vCPUs (Intel Xeon).", "r²SCAN with spin–orbit coupling Fermi sheets at 0 K, with their orbits in a magnetic field, in our DFT code (2 atoms): 73 s on 16 vCPUs (Intel Xeon).", "r²SCAN phonons and their Hall coefficient, in our DFT code (2 atoms): 2,159 s on 32 vCPUs (Intel Xeon).", "PBEsol relaxation of the crystal, with a search for lower electronic states, in our DFT code (2 atoms): 18 s on 32 vCPUs (AMD EPYC).", "PBEsol phonons and their Hall coefficient, in our DFT code (2 atoms): 1,354 s on 32 vCPUs (Intel Xeon).", "RPBE relaxation of the crystal, with a search for lower electronic states, in our DFT code (2 atoms): 29 s on 32 vCPUs (AMD EPYC).", "RPBE phonons and their Hall coefficient, in our DFT code (2 atoms): 2,457 s on 32 vCPUs (Intel Xeon)."]}